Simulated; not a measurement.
{"formula": "SnGeTe2", "space_group": "R3m", "property": "point defect", "of": {"defect": "Ge on Sn's site"}, "method": {"name": "r²SCAN+rVV10 supercell at one k-point, searched from several starting structures in PBEsol, corrected for its size, and set against HSE06's band edges", "program": "VASP 6.6.1, with our DFT code for the band edges and the permittivity, and pydefect 0.10.1 for the correction", "known_error": "This sort of defect wasn't checked systematically, but donors' levels deeper than 0.1 eV were 0.4 eV from measured ones on average, and anion vacancies' 0.6 eV; formation energies were 0.5 eV off for Schottky and Frenkel pairs, nearly all in halides, and a like calculation of neutral oxygen vacancies was 0.8 eV off."}, "notes": ["Charges from +2 to −2 were calculated, in a supercell of 48 atoms whose images lie 12.0 Å apart. There, at one mean-value k-point, away from Γ, VASP relaxed 14 defect structures with PBEsol, and then, with r²SCAN+rVV10, the best at each charge that the defect held. A relaxation stops, often at its first step in the second functional, once it is predicted to gain under 4 meV more in the first or 8 meV in the second, and that gain is counted. One that runs out of steps may have up to 50 meV left. The size correction (after Kumagai and Oba) uses a static permittivity of 23 to 30 by axis.", "The remaining notes are on the crystal's structure and ground state.", "With spin–orbit coupling a gap in r²SCAN+rVV10 is usually too narrow, so it needn't be nearer the real one than the gap without."], "caution": "Some of these results are doubtful; see the notes after them.", "structure": {"cell": {"a": 4.184, "c": 24.708}, "sites": [["Sn", "3a", 0, 0, 0], ["Ge", "3a", 0, 0, 0.1752], ["Te", "3a", 0, 0, 0.5974], ["Te", "3a", 0, 0, 0.7841]], "relaxed_in": "r²SCAN+rVV10", "starting_structure": "a calculated one from the Alexandria database"}, "values": {"host_band_gap_eV": 0.28, "stable_charges": [0, -2], "transition_levels": [{"charges": "0/-2", "above_valence_band_eV": 0.23, "below_conduction_band_eV": 0.05}], "formation_energy_with_fermi_level_at_valence_band_top_eV": {"0": 0.01, "-2": 0.47}, "formation_energy_with_fermi_level_in_mid_gap_eV": 0.01}, "ground_state": {"method": "r²SCAN+rVV10", "program": "our DFT code", "energy_above_hull_meV_per_atom": 63, "magnetic_order": "none"}, "notes_on_the_results": {"notes": ["Aligned by the mean electrostatic potential, HSE06's valence-band top lies 0.06 eV below r²SCAN+rVV10's, and its conduction-band bottom 0.09 eV above r²SCAN+rVV10's, whose gap is 0.13 eV with the supercell's settings. Spin–orbit coupling is left out, and may narrow that gap by up to a few tenths of an eV. Unless it is said below, a deep level stays put while those edges move, so its depth changes by that edge's shift.", "The level (0/−2) takes more than one electron at once (negative U), and there the charge −1 lies at most 0.05 eV higher (as 0 with a free electron).", "At a charge of 0, it has 3 Te at 2.77 Å, where Sn had 3 Te at 2.96 Å. At a charge of −2, it has 3 Te at 2.79 to 3.37 Å and 2 Sn at 3.00 to 3.30 Å, where Sn had 3 Te at 2.96 Å (of which 1 Te is now 3.66 Å away), and lies 0.7 Å off the site, and one Sn atom has moved 0.8 Å towards the defect's site.", "These energies put the crystal 63 meV per atom above its competing phases of other formulas, so it is taken as level with them, which narrows the chemical potentials' range or fixes them.", "That near the conduction-band bottom, and at so high a charge, (0/−2) may not lie in the gap at all, given the error of the correction for the cell's size.", "With the Fermi level less than 0.05 eV below the conduction-band bottom its energy is below zero, so it would form until it had pushed the Fermi level back. No growth is in equilibrium with so unstable a crystal. Its own atoms' chemical potentials are on average 0.06 eV higher than those that are used, and one element's may be several times that, which would shift the formation energies, but not the levels.", "The level (0/−2) lies inside r²SCAN's own conduction band, and would leave the gap if it moved with that edge to HSE06's. An electron that might trap itself beside it wasn't sought. Only the nearest neighbours are listed, so longer bonds may be left out.", "The remaining notes are on the crystal's structure and ground state.", "Another structure of this formula, one from Alexandria in space group R-3m, lies 27 meV per atom below the crystal.", "In r²SCAN+rVV10, a gap as narrow as this crystal's is often half the real one, or less."]}, "run_times": {"this_property": ["Our DFT code, r²SCAN single point, 2 runs (4 atoms): 3 s (100 k-points) and 6 s (392 k-points) on 4 vCPUs (AMD EPYC).", "Our DFT code, r²SCAN single point with band energies, 6 runs (4 atoms): from 4 s (242 k-points, bands at 9 k-points) to 9 s (242 k-points, bands at 151 k-points) on 4 vCPUs (AMD EPYC), summing to 40 s.", "Our DFT code, HSE06 single point with band energies (4 atoms, 196 k-points, bands at 7 k-points): 1.7 min on 16 vCPUs (AMD EPYC).", "Our DFT code, r²SCAN DFPT Γ-point phonons, permittivity and Born charges with their ground state (4 atoms, 242 k-points, 1,024-point k-mesh for the density and further k-points of its own for the field's response): 35 s on 16 vCPUs (AMD EPYC).", "pydefect, finite-size charge corrections, 14 runs: 2 to 3 s each on 4 vCPUs, summing to 33 s.", "Its runs, timed or not, include those on the perfect crystal, and any on an element, but not those behind its hull of competing phases."]}}